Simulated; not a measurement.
{"formula": "NaAsF6", "space_group": "Fm-3m", "property": "Seebeck coefficient against doping and temperature", "of": {"carriers": "electrons"}, "method": {"name": "Boltzmann equation at a constant relaxation time, on HSE06's bands with spin–orbit coupling, as our own script fitted them to its levels and r²SCAN's", "program": "The DFT code and BoltzTraP2 26.3.1", "known_error": "In our only tests with gaps over 1 eV in r²SCAN, on three oxides and TiCoSb, whose gaps reach 2.2 eV, it fell short of all 14 measured coefficients, typically by a third."}, "notes": ["BoltzTraP2 interpolated the bands from 30 k-points that symmetry leaves distinct, and misses further points near the edges by about 1 meV.", "Each mass is that of one parabolic band with as many electrons and the same conductivity or Seebeck coefficient.", "While one sign of carrier conducts, the coefficient depends on how the relaxation time changes with energy, and not on its length. The second set of values has scattering in proportion to the density of states, which in doped crystals missed measurements by more, nearly always falling short, and sometimes had the wrong sign.", "The highest power factor is sought among the dopings of 10¹⁷ to 10²¹ per cm³ that give the coefficient the carriers' own sign, and leave the Fermi level within 0.5 eV of the gap.", "Doping only moves the Fermi level in the static crystal's bands, which is crude at 10²¹ per cm³. Phonon drag and polarons are left out, and whether the crystal can be so doped or so heated isn't calculated.", "The remaining notes are on the crystal's structure and ground state.", "A real form can lie above another if it is made at high pressure or temperature. DFT can also misrank two forms, as r²SCAN puts rutile above anatase, and hcp Co above bcc.", "The gap of a halide in r²SCAN is typically 25 to 35% too narrow, by our tests."], "caution": "The crystal's structure or ground state is in some doubt; see the notes after the results.", "structure": {"cell": {"a": 8.009}, "sites": [["Na", "4a", 0, 0, 0], ["As", "4b", 0.5, 0.5, 0.5], ["F", "24e", 0.2833, 0, 0]], "relaxed_in": "r²SCAN", "starting_structure": "a calculated one from the Materials Project"}, "values": {"net_doping_per_cm3": [1e+18, 1e+19, 1e+20, 1e+21], "seebeck_coefficient_microvolt_per_K": {"300 K": [-464, -270, -103, -25], "600 K": [-555, -358, -172, -50], "900 K": [-608, -411, -220, -72]}, "seebeck_coefficient_with_scattering_by_density_of_states_microvolt_per_K": {"300 K": [-414, -223, -71, -9], "600 K": [-504, -308, -129, -19], "900 K": [-555, -358, -170, -31]}, "conductivity_over_relaxation_time_1e18_per_ohm_m_s": {"300 K": [0.035, 0.34, 3.3, 27], "600 K": [0.033, 0.33, 3.2, 27], "900 K": [0.032, 0.32, 3.1, 26]}, "fermi_level_above_the_conduction_band_bottom_eV": {"300 K": [-0.07, -0.01, 0.09, 0.4], "600 K": [-0.2, -0.08, 0.07, 0.4], "900 K": [-0.36, -0.18, 0.03, 0.38]}, "conductivity_mass_in_electron_masses": {"300 K": [0.82, 0.82, 0.84, 1.0], "600 K": [0.85, 0.85, 0.87, 1.1], "900 K": [0.89, 0.89, 0.91, 1.1]}, "seebeck_mass_in_electron_masses": {"300 K": [0.8, 0.8, 0.8, 0.83], "600 K": [0.8, 0.81, 0.81, 0.83], "900 K": [0.81, 0.81, 0.82, 0.83]}, "highest_power_factor_over_relaxation_time_1e10_W_per_m_K2_s": {"300 K": 3.7, "600 K": 10, "900 K": 17}, "doping_at_that_power_factor_per_cm3": {"300 K": 6e+19, "600 K": 2e+20, "900 K": 3e+20}, "seebeck_coefficient_at_that_power_factor_microvolt_per_K": {"300 K": -131, "600 K": -135, "900 K": -141}, "gap_of_these_bands_eV": 8.1}, "ground_state": {"method": "r²SCAN", "program": "dft", "energy_above_hull_meV_per_atom": 10, "magnetic_order": "none"}, "notes_on_the_results": {"notes": ["The bands are r²SCAN's, corrected by a fit to HSE06's own levels at 37 k-points. Near the edges the fit misses a point that is left out of it by about 1 meV, on average.", "The bands have a gap of 8.10 eV, against a gap of 6.54 eV in r²SCAN with spin–orbit coupling.", "Within 0.3 eV of their bottom, the conduction bands have minima at Γ (one valley).", "The remaining notes are on the crystal's structure and ground state.", "The crystal lies 10 meV per atom above another structure of this formula, one from the Materials Project in space group R-3."]}, "run_times": {"this_property": ["r²SCAN+SOC single point with band energies, 2 runs (8 atoms, 4×4×4 k-mesh): 11 s (bands at 8 k-points) and 15 s (bands at 20 k-points) on 4 vCPUs (Intel Xeon).", "r²SCAN+SOC single point with band energies (8 atoms, 4×4×4 k-mesh, bands at 38 k-points): 7 s on 16 vCPUs (AMD EPYC).", "Gaussian-process model of a hybrid's correction to the bands, 3 runs: 1 s each on 4 vCPUs (AMD EPYC), summing to 3 s.", "HSE06+SOC single point with band energies, 2 runs (8 atoms, 4×4×4 k-mesh, light settings): 85 s (bands at 18 k-points) and 1.7 min (bands at 11 k-points) on 16 vCPUs (Intel Xeon).", "BoltzTraP2, band interpolation and Boltzmann transport (8 atoms, 10 bands, 30 irreducible k-points): 8 s on 4 vCPUs (AMD EPYC).", "BoltzTraP2, band interpolation and search for valleys (8 atoms, 10 bands, 30 irreducible k-points): 4 s on 4 vCPUs (AMD EPYC).", "Together these used 55 vCPU-minutes."]}}